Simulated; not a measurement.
{"formula": "CdRuTeO6", "space_group": "P-31c", "property": "relaxed structure and formation energy", "method": {"name": "r²SCAN", "program": "dft", "known_error": "On oxides and halides in our tests, it missed measured formation enthalpies by 0.07 eV per atom and volumes by 1% on average. Its competing phases and elements may have used any of our builds. Put on one zero, their energies agreed within 0.13 meV per atom in nine of ten, but about one magnetic run in fifty ended in another state."}, "notes": ["A learned potential took the relaxation's first steps, and DFT finished it. No distortion of lower symmetry was looked for, except any that an order of spins or orbitals brings, so the crystal may be unstable against one.", "The values with spin–orbit coupling rest on a further run, with no atom moved and the spins started along c. All the others leave it out.", "The hull is built from a list of measured and predicted phases of these elements, in the same method. Most of those were relaxed by a learned potential and then loosely by DFT, which in a few left the potential's cell as it was.", "In our tests the cohesive energies of 22 transition metals missed by 0.4 eV per atom on average, and a compound carries its elements' errors in proportion.", "The formation energy is relative to hcp Cd, hcp Ru, trigonal Te and O₂ molecules.", "Our list of phases has no other structure of this formula, so none was compared.", "The magnetic orders were compared without spin–orbit coupling, which is strong on Ru, and can change which is lowest.", "r²SCAN can choose the wrong magnetic order, or give one to a crystal that really has none."], "caution": "Some of these results are doubtful; see the notes after them.", "structure": {"cell": {"a": 5.208, "c": 9.578}, "sites": [["Cd", "2b", 0, 0, 0], ["Ru", "2c", "1/3", "2/3", 0.25], ["Te", "2d", "2/3", "1/3", 0.25], ["O", "12i", 0.0054, 0.3674, 0.6394]], "relaxed_in": "r²SCAN", "before_relaxation": {"source": "a calculated one from the Alexandria database", "space_group": "P-31c", "cell": {"a": 5.283, "c": 9.737}, "sites": [["Cd", "2b", 0, 0, 0], ["Ru", "2c", "1/3", "2/3", 0.25], ["Te", "2d", "2/3", "1/3", 0.25], ["O", "12i", 0.0006, 0.3655, 0.6395]]}}, "values": {"formation_energy_eV_per_atom": -1.177, "energy_above_hull_meV_per_atom": 14, "cohesive_energy_eV_per_atom": 4.14, "band_gap_eV": 0.34, "gap_is_direct": false, "least_direct_gap_eV": 0.36, "density_g_per_cm3": 6.45, "volume_Å3_per_atom": 12.5, "magnetic_order": "antiferromagnetic", "kind_of_order_is_decided_in_this_method": true, "net_moment_μB_per_formula_unit": 0.0, "formation_energy_with_spin_orbit_eV_per_atom": -1.168, "band_gap_with_spin_orbit_eV": 0.34, "dimensions_of_bonding": 3, "is_polar": false, "nearest_neighbours_Å": {"Te–O": 1.95, "Ru–O": 1.99, "Cd–O": 2.32}, "neighbours": {"Cd": "6 O at 2.32 Å [CdO₆ octahedron]", "Ru": "6 O at 1.99 Å [RuO₆ octahedron, angles 80 to 94°]", "Te": "6 O at 1.95 Å [TeO₆ octahedron, angles 81 to 93°]", "O": "1 Te at 1.95 Å, 1 Ru at 1.99 Å (Te–O–Ru 100°) and 1 Cd at 2.32 Å"}, "shortest_distances_of_other_pairs_Å": {"Cd–Ru": 3.84}, "lowest_mixture_of_other_formulas": [{"formula": "CdTeO4", "space_group": "Pbcn", "share_of_atoms": 0.667, "formation_energy_eV_per_atom": -1.19, "structure_is_by_analogy": true}, {"formula": "RuO2", "space_group": "P4_2/mnm", "share_of_atoms": 0.333, "formation_energy_eV_per_atom": -1.193, "structure_is_from": "the Materials Project"}], "energy_above_that_mixture_meV_per_atom": 14}, "notes_on_the_results": {"notes": ["Through its 6 O, Cd shares corners with 6 Ru and 6 Te. Through its 6 O, Ru shares edges with 3 Te, and corners with 6 Cd. Through its 6 O, Te shares edges with 3 Ru, and corners with 6 Cd.", "A distortion to a lower symmetry strains the crystal by up to 1.1% and shifts atoms by up to 0.04 Å, which is averaged out in the structure that is given. Before that averaging, Ru has 6 O (4 at 1.96 and 2 at 2.04 Å).", "The band gap is indirect, from a point near k = (0.67, −0.33, 0.27) to a point near k = (0.25, 0, 0.5). The least direct gap lies at a point near k = (0.26, 0.02, 0.46). Here k is in the reciprocal axes of the conventional cell.", "Spin–orbit coupling changes the gap by at most a third, and on average narrows the direct gaps by under a third of the least one, so the bands are taken not to be inverted by it.", "Without a U, the gap in r²SCAN of a compound with moments on an open d shell can be several times too narrow."]}, "run_times": {"relaxation_and_ground_state": ["The learned potential PET-MAD, first guess at the structure, which DFT may not use (18 atoms): 10 s on 4 vCPUs (AMD EPYC).", "r²SCAN single point, 4 runs (18 atoms): from 10 s (48 k-points, spin-polarised) to 46 s (150 k-points, spin-polarised, light settings) on 4 vCPUs (Intel Xeon), summing to 92 s.", "r²SCAN single point, 12 runs (spin-polarised): from 12 s (18 atoms, 192 k-points, light settings) to 86 s (36 atoms, 96 k-points, light settings) on 16 vCPUs (Intel Xeon), summing to 9.8 min.", "r²SCAN relaxation, 7 runs (spin-polarised): from 16 s (18 atoms, 196 k-points, 6 steps) to 3.0 min (36 atoms, 54 k-points, 9 steps) on 16 vCPUs (Intel Xeon), summing to 13 min.", "r²SCAN single point with band energies, 4 runs (18 atoms, spin-polarised): from 17 s (60 k-points, bands at 15 k-points) to 1.9 min (160 k-points, bands at 182 k-points) on 16 vCPUs (Intel Xeon), summing to 3.7 min.", "r²SCAN+SOC single point with band energies, 2 runs (18 atoms, 60 k-points): 70 s (bands at 15 k-points) and 2.5 min (with a search for the band edges over many further k-points) on 16 vCPUs (Intel Xeon).", "Together these used 8.1 vCPU-hours."]}}